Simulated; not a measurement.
{"formula": "RuAl2", "space_group": "Fddd", "property": "shifts of the vibrations at Γ with pressure", "method": {"name": "harmonic modes at Γ, from force constants by perturbation theory in r²SCAN, in cells with 1% less and more volume, with the shape and atoms relaxed", "program": "The DFT code, with our own scripts for the modes and their slopes", "known_error": "In our tests on 14 insulators without moments, half of 62 measured slopes, all under 10 cm⁻¹ per GPa, were met within 0.4, and nine in ten within 1.1."}, "notes": ["A Grüneisen parameter is −d ln ν/d ln V, and a slope is that times the frequency over the bulk modulus, both at zero pressure and 0 K.", "In our tests, two codes' Grüneisen parameters differed by up to 0.15 for lines above 170 cm⁻¹, and mostly by up to 0.4 for those from 90 to 150, and none under 90 was compared. For a line near 90 cm⁻¹ that pressure softens fast, they were −5.9 and −4.4.", "Polar modes are taken at their transverse frequencies.", "The remaining notes are on the crystal's structure and ground state.", "In an intermetallic compound, boride, carbide or silicide of a transition metal, the gap in r²SCAN can be too wide as well as too narrow."], "structure": {"origin_choice": 2, "cell": {"a": 4.706, "b": 7.979, "c": 8.783}, "sites": [["Ru", "8a", 0.125, 0.125, 0.125], ["Al", "16f", 0.125, 0.454, 0.125]], "relaxed_in": "r²SCAN", "starting_structure": "a calculated one from the Materials Project"}, "values": {"highest_mode_slope_cm-1_per_GPa": 3.4, "highest_mode_gruneisen_parameter": 1.31, "least_gruneisen_parameter_of_modes_from_50_cm-1": 0.8, "modes": [{"frequency_cm-1": 185, "symmetry": "B3g", "allowed_in": "Raman", "gruneisen_parameter": 2.38, "slope_cm-1_per_GPa": 2.4, "kinetic_energy_and_motion": "Ru 93%"}, {"frequency_cm-1": 211, "symmetry": "B2g", "allowed_in": "Raman", "gruneisen_parameter": 0.8, "slope_cm-1_per_GPa": 0.9, "kinetic_energy_and_motion": "Al 70%, Ru 30%"}, {"frequency_cm-1": 232, "symmetry": "B1g", "allowed_in": "Raman", "gruneisen_parameter": 1.27, "slope_cm-1_per_GPa": 1.6, "kinetic_energy_and_motion": "Ru 94%"}, {"frequency_cm-1": 247, "symmetry": "B2g", "allowed_in": "Raman", "gruneisen_parameter": 2.29, "slope_cm-1_per_GPa": 3.1, "kinetic_energy_and_motion": "Ru 70%, Al 30%"}, {"frequency_cm-1": 249, "symmetry": "B3g", "allowed_in": "Raman", "gruneisen_parameter": 1.66, "slope_cm-1_per_GPa": 2.3, "kinetic_energy_and_motion": "Al 93%"}, {"frequency_cm-1": 356, "symmetry": "Ag", "allowed_in": "Raman", "gruneisen_parameter": 1.75, "slope_cm-1_per_GPa": 3.4, "kinetic_energy_and_motion": "Al 100%"}, {"frequency_cm-1": 385, "symmetry": "B1g", "allowed_in": "Raman", "gruneisen_parameter": 1.55, "slope_cm-1_per_GPa": 3.3, "kinetic_energy_and_motion": "Al 95%"}, {"frequency_cm-1": 396, "symmetry": "B1u", "allowed_in": "infrared", "gruneisen_parameter": 1.53, "slope_cm-1_per_GPa": 3.3, "kinetic_energy_and_motion": "Al 95%"}, {"frequency_cm-1": 420, "symmetry": "B3g", "allowed_in": "Raman", "gruneisen_parameter": 1.31, "slope_cm-1_per_GPa": 3.0, "kinetic_energy_and_motion": "Al 100%"}, {"frequency_cm-1": 476, "symmetry": "B1g", "allowed_in": "Raman", "gruneisen_parameter": 1.31, "slope_cm-1_per_GPa": 3.4, "kinetic_energy_and_motion": "Al 100%"}], "other_modes_as_cm-1_and_gruneisen_parameter": [[132, 2.0], [245, 2.16], [271, 1.37], [300, 2.0], [357, 1.88]], "bulk_modulus_GPa": 183, "percent_change_of_axes_for_1_percent_of_volume": {"a": 0.33, "b": 0.39, "c": 0.28}}, "ground_state": {"method": "r²SCAN", "program": "dft", "energy_above_hull_meV_per_atom": 0, "magnetic_order": "none"}, "notes_on_the_results": {"notes": ["A separate calculation of its harmonic spectrum, by frozen waves, found no imaginary mode at its own wavevectors."]}, "run_times": {"this_property": ["r²SCAN relaxation in a fixed cell, 6 runs (6 atoms, 8×8×8 k-mesh): from 9 s (2 steps) to 13 s (1 step) on 4 vCPUs, summing to 66 s.", "r²SCAN DFPT Γ-point phonons with their ground state, 3 runs (6 atoms, 256 k-points): 16 to 17 s each on 16 vCPUs (AMD EPYC), summing to 50 s.", "Together these used 18 vCPU-minutes."]}}